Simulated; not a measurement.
{"formula": "GeAsS", "space_group": "Pnna", "property": "self-trapping of a carrier as a small polaron", "of": {"carrier": "hole"}, "method": {"name": "r²SCAN+rVV10 supercell at one k-point, searched from several distortions in PBEsol, with the carrier's self-interaction avoided by taking its energy from an orbital of the distorted, neutral cell and its forces from a run with a twentieth of it, and corrected for the cell's size", "program": "VASP 6.6.1, with our DFT code for the permittivities, and pydefect 0.10.1 for the correction", "known_error": "In 34 cases in oxides and halides, of which only three were free holes, it agreed with measurement on whether a carrier traps itself."}, "notes": ["A starting distortion around a single atom was calculated for S and As, and for no other element.", "The remaining notes are on the crystal's structure and ground state.", "The gap in r²SCAN+rVV10 is typically 20 to 30% too narrow, by our tests."], "structure": {"cell": {"a": 4.981, "b": 10.004, "c": 11.635}, "sites": [["Ge", "4c", 0.25, 0, 0.2373], ["Ge", "4d", 0.6909, 0.25, 0.25], ["As", "8e", 0.0814, 0.5897, 0.8751], ["S", "8e", 0.0743, 0.651, 0.3811]], "relaxed_in": "r²SCAN+rVV10", "starting_structure": "a guess, made by putting other elements into another crystal's structure, and relaxing or resizing it with learned potentials"}, "values": {"trapping_energy_eV": 0.0}, "ground_state": {"method": "r²SCAN+rVV10", "program": "our DFT code", "energy_above_hull_meV_per_atom": 0, "magnetic_order": "none"}, "notes_on_the_results": {"notes": ["The supercell has 48 atoms, and its images lie 10.0 Å apart. In that cell, at one mean-value k-point, away from Γ, VASP relaxed five starting distortions with PBEsol, in which none bound the hole, and then the likeliest of them with r²SCAN+rVV10. In r²SCAN+rVV10, at that k-point, the undistorted cell's highest filled orbital is 44% on As, 42% on S and 14% on Ge, counting only what lies within spheres about the atoms.", "No self-trapped hole was found. Held on a single As (one with 1 As and 2 Ge neighbours), it costs 0.14 eV more than a free hole at the valence-band top, and is on the verge of spreading out. So the trapping energy is given as 0. A large polaron, wider than the cell, isn't ruled out."]}, "run_times": {"this_property": ["Our DFT code, r²SCAN single point (24 atoms, 16 k-points): 14 s on 4 vCPUs (AMD EPYC).", "Our DFT code, r²SCAN single point (24 atoms, 72 k-points): 11 s on 16 vCPUs (AMD EPYC).", "Our DFT code, r²SCAN single point with band energies, 3 runs (24 atoms, 16 k-points): from 9 s (bands at 20 k-points) to 19 s (bands at 53 k-points) on 16 vCPUs (AMD EPYC), summing to 42 s.", "Our DFT code, r²SCAN single point with band energies (24 atoms, 16 k-points, bands at 10 k-points): 21 s on 4 vCPUs (AMD EPYC).", "Our DFT code, r²SCAN DFPT Γ-point phonons, permittivity and Born charges with their ground state (24 atoms, 36 k-points, further k-points of its own for the field's response): 3.0 min on 16 vCPUs (AMD EPYC).", "pydefect, finite-size charge corrections: 3 s on 4 vCPUs (AMD EPYC)."]}}